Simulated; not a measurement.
{"formula": "Na2SrBr4", "space_group": "Imma", "property": "spin–orbit splittings at the band edges", "method": {"name": "r²SCAN with spin–orbit coupling", "program": "dft", "known_error": "In our tests on 11 semiconductors with no atom heavier than tellurium, r²SCAN's split-off energies were typically 5% under the measured ones (in Carrier and Wei, arXiv:cond-mat/0403409), while its gaps are usually too narrow, and its spin splittings have had only one test against measurement (Sakano et al., arXiv:1205.3005)."}, "notes": ["The bands, and so the gap, were made self-consistent with spin–orbit coupling, with no atom moved.", "The crystal has an inversion, which with time reversal keeps every level twofold, so no band's spins are split.", "The remaining notes are on the crystal's structure and ground state.", "The gap of a halide in r²SCAN+rVV10 is typically 25 to 35% too narrow, by our tests."], "values": {"r²SCAN_gap_without_the_coupling_eV": 4.98, "r²SCAN_gap_with_the_coupling_eV": 4.87, "valence_top_at": "Γ", "conduction_bottom_at": "Γ", "valence_spin_splitting_meV": 0, "valence_spin_splitting_coefficient_α_eV_Å": 0, "conduction_spin_splitting_meV": 0, "conduction_spin_splitting_coefficient_α_eV_Å": 0}, "structure": {"cell": {"a": 8.527, "b": 9.01, "c": 12.147}, "sites": [["Na", "4c", 0.25, 0.25, 0.25], ["Na", "4e", 0, 0.25, 0.6418], ["Sr", "4a", 0, 0, 0], ["Br", "8h", 0, 0.0233, 0.2473], ["Br", "8i", 0.2403, 0.25, 0.0039]], "relaxed_in": "r²SCAN+rVV10", "starting_structure": "a calculated one from the Alexandria database"}, "ground_state": {"method": "r²SCAN+rVV10", "program": "dft", "energy_above_hull_meV_per_atom": 57, "magnetic_order": "none"}, "notes_on_the_results": {"notes": ["Without the coupling, neither edge is a threefold level that lies clear of the other bands, so no split-off energy is given."]}, "run_times": {"this_property": ["r²SCAN single point, 2 runs (14 atoms): 16 s (3×3×3 k-mesh) and 35 s (96 k-points) on 4 vCPUs (Intel Xeon).", "r²SCAN single point with band energies (14 atoms, 3×3×3 k-mesh, bands at 55 k-points): 5 s on 16 vCPUs (AMD EPYC).", "r²SCAN single point with band energies (14 atoms, 3×3×3 k-mesh, bands at 4 k-points): 12 s on 4 vCPUs (Intel Xeon).", "r²SCAN+SOC single point with band energies (14 atoms, 3×3×3 k-mesh, with a search for the band edges over many further k-points): 6 s on 16 vCPUs (AMD EPYC).", "Together these used 7.1 vCPU-minutes."]}}